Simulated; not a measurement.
{"formula": "WC", "space_group": "P-6m2", "property": "thermal expansion", "method": {"name": "the quasi-harmonic approximation to first order (Grüneisen's relation), by finite displacements in r²SCAN", "program": "The DFT code for the forces and stresses, with our own scripts for the phonons and their sums", "known_error": "In our test of r²SCAN on 24 metals, mostly elements, the mean coefficient near 300 K was typically 10% from the measured one, and nine in ten were within 27%, while along an axis r²SCAN and PBEsol differed by up to 7 × 10⁻⁶/K in seven metals, and by 17 in a layered one."}, "notes": ["The phonons are frozen waves at 6 special wavevectors, in supercells of up to 12 atoms, with the crystal pulled and pushed by up to 0.8%.", "The modes and the stiffness are kept as at 0 K, so above 300 K a real crystal's coefficient usually rises further than these do.", "The full quasi-harmonic approximation, which lets the crystal soften as it swells, is no surer than the first order. Here it takes each frequency as a straight line in the strain, which raised its value by 1 to 8% in our test on seven cubic crystals.", "In our test, a finer set of wavevectors typically moved the Grüneisen parameter of a group of modes by under 0.1, but by up to 0.4, and its mean frequency by up to 6%.", "In a metal the axes are much less sure than their mean.", "Left out are defects, melting and other changes of phase, and any anharmonicity beyond the modes' shift with strain.", "The electrons are smeared by 0.25 eV, which weakens any anomaly that comes from the Fermi surface.", "A mean coefficient is over the directions, and at one temperature unless a range is named. The bulk moduli are Reuss's bound. Those at 0 and 300 K are the static lattice's at those temperatures' volumes, so they have only the softening that comes from swelling. The modes are grouped by frequency, and their Grüneisen parameters are weighted by heat capacity. Those, the thermal pressures and any compliances are at the volume of 0 K with zero-point motion, and the mean coefficient is the thermal pressure over three times the modulus there.", "The values leave out spin–orbit coupling."], "structure": {"cell": {"a": 2.912, "c": 2.836}, "sites": [["W", "1a", 0, 0, 0], ["C", "1d", "1/3", "2/3", 0.5]], "relaxed_in": "r²SCAN", "starting_structure": "a measured one from the Crystallography Open Database"}, "values": {"mean_linear_expansion_at_300_K_1e-6_per_K": 3.6, "expansion_by_axis_at_300_K_1e-6_per_K": {"a": 3.7, "b": 3.7, "c": 3.4}, "thermal_pressure_by_axis_at_300_K_MPa_per_K": {"a": 4.1, "b": 4.1, "c": 4.5}, "compliances_at_0_K_per_TPa": {"S11 + S12": 1.11, "S13": -0.19, "S33": 1.08}, "mean_linear_expansion_by_temperature_1e-6_per_K": {"100 K": 1.3, "200 K": 2.6, "300 K": 3.6, "400 K": 4.1, "500 K": 4.5, "700 K": 4.8, "1000 K": 5.0, "1300 K": 5.1}, "mean_linear_expansion_from_300_to_1000_K_1e-6_per_K": 4.6, "fully_quasi_harmonic_expansion_at_300_K_1e-6_per_K": 3.6, "mean_gruneisen_parameter_at_300_K": 1.51, "mean_frequency_by_half_of_the_modes_cm-1": {"lower": 203, "upper": 640}, "gruneisen_parameter_by_half_of_the_modes": {"lower": 1.4, "upper": 1.6}, "part_of_mean_expansion_by_half_of_the_modes_1e-6_per_K": {"lower": 2.2, "upper": 1.3}, "thermal_pressure_at_300_K_MPa_per_K": 4.2, "zero_point_swelling_percent_of_volume": 0.49, "volume_at_300_K_Å3_per_atom": 10.48, "density_at_300_K_g_per_cm3": 15.51, "static_bulk_modulus_GPa": 401, "bulk_modulus_at_0_K_GPa": 394, "bulk_modulus_at_300_K_GPa": 392, "heat_capacity_at_constant_pressure_at_300_K_J_per_K_mol_atoms": 17.7, "specific_heat_at_300_K_J_per_g_K": 0.181, "electrons_part_of_heat_capacity_J_per_K_mol_atoms": 0.1}, "measured": ["The measured bulk modulus is 383.8 GPa, by ultrasonic measurements, on a hot-pressed polycrystal (Amulele et al., Journal of Applied Physics, 2008).", "Measured: bulk modulus 421 GPa.", "Measured: bulk modulus 384 GPa (multi-anvil XRD equation of state).", "Measured: density 15.7 g/cm³ (α, hexagonal, 293 K).", "Measured: density 15.8 g/cm³ (297 K, approximate).", "Measured: density 15.6 g/cm³ (298 K).", "Measured: heat capacity 35.2 J/(mol K) (298 K).", "Measured: heat capacity 37.2 J/(mol K).", "Measured: heat capacity 35.7 J/(mol K) (298 K).", "Measured: linear thermal expansion coefficient 5.2 10⁻⁶/K (α, hexagonal, 298 to 1273 K).", "Measured: linear thermal expansion coefficient 4.9 10⁻⁶/K (hexagonal, single crystal, in the basal plane, 293 to 1073 K).", "Measured: linear thermal expansion coefficient 4.9 10⁻⁶/K (along c).", "Measured: linear thermal expansion coefficient 5.2 10⁻⁶/K (hexagonal, 293 to 2073 K).", "Measured: linear thermal expansion coefficient 5.2 10⁻⁶/K (hexagonal, in the basal plane, 273 to 2673 K).", "Measured: linear thermal expansion coefficient 3.84 10⁻⁶/K (hexagonal, 293 to 1273 K).", "Measured: linear thermal expansion coefficient 4.2 10⁻⁶/K (along c).", "Measured: volume 10.38 Å³/atom (diffraction).", "Measured: volume 10.38 Å³/atom (300 K, diffraction).", "Measured: volume 10.32 Å³/atom (diffraction)."], "ground_state": {"method": "r²SCAN", "program": "dft", "energy_above_hull_meV_per_atom": 0, "magnetic_order": "none"}, "notes_on_the_results": {"notes": ["The wavevectors were chosen by the learned potentials PET-OMAD and PET-MAD, which give 3.9 and 2.0 × 10⁻⁶/K for the mean coefficient, on structures that the potentials relaxed and DFT didn't. In our tests such a set typically missed a denser one's mean coefficient by 1%, and one time in ten by 4%, and an axis by three times as much.", "No mode at these wavevectors has a negative Grüneisen parameter.", "In DFT the crystal passes our test of stability at the wavevectors that give these numbers, near the volume that zero-point motion gives it. It is stable throughout the zone in the learned potentials PET-OMAD, PET-MAD and PET-OMat, on structures that the potentials relaxed and DFT didn't.", "A separate calculation of its harmonic spectrum, by frozen waves, found no imaginary mode at its own wavevectors."]}, "run_times": {"this_property": ["The learned potential PET-OMAD, relaxation, and quasi-harmonic phonons in supercells (2-atom unit cell): 23 s on 4 vCPUs (Intel Xeon).", "The learned potential PET-MAD, relaxation, and quasi-harmonic phonons in supercells (2-atom unit cell): 34 s on 4 vCPUs (Intel Xeon).", "The learned potential PET-OMat, relaxation, and quasi-harmonic phonons in supercells (2-atom unit cell): 23 s on 4 vCPUs (Intel Xeon).", "r²SCAN single point, 14 runs: from 4 s (2 atoms, 12,696 k-points) to 15 s (4 atoms, 660 k-points) on 4 vCPUs, summing to 1.8 min.", "r²SCAN single point, 36 runs (12 atoms): from 5 s to 16 s (both of those: 220 k-points) on 16 vCPUs, summing to 4.4 min.", "Together these used 83 vCPU-minutes."]}}